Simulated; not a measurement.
{"formula": "Cs3Pa2Se5F2", "space_group": "I4/mmm", "property": "relaxed structure and formation energy", "method": {"name": "r²SCAN+rVV10", "program": "dft", "known_error": "On compounds of Pa to Cm in our tests, with or without rVV10, it missed over 50 measured formation enthalpies by 0.07 to 0.08 eV per atom and 147 volumes by 2.2% on average. Its competing phases and elements may have used any of our builds. Put on one zero, their energies agreed within 0.13 meV per atom in nine of ten, but about one magnetic run in fifty ended in another state."}, "notes": ["A learned potential took the relaxation's first steps, and DFT finished it. No distortion of lower symmetry was looked for, except any that an order of spins or orbitals brings, so the crystal may be unstable against one.", "The values with spin–orbit coupling rest on a further run, with no atom moved and the spins started along c. All the others leave it out. With Pa to Cm we haven't tested the coupling's effect on the formation energy against measurement, and it can differ much between functionals and between programs.", "The hull is built from a list of measured and predicted phases of these elements, in the same method. Most of those were relaxed by a learned potential and then loosely by DFT, which in a few left the potential's cell as it was.", "In our tests the cohesive energies of Th to Cm missed by up to 1 eV per atom.", "A label such as Cs1 counts that element's sites, in the structure's order.", "The formation energy is relative to bcc Cs, tetragonal Pa, trigonal Se and F₂ molecules.", "Our list of phases has no other structure of this formula, so none was compared.", "Few compounds of Pa have been made, so a missing competing phase is likelier than usual.", "A partly filled 5f shell has several states in r²SCAN, and a calculation can end in one that is up to 0.1 eV per atom above the lowest, with another gap and another ranking of the magnetic orders.", "The moments on protactinium are the spins alone, without the orbital moment, which opposes the spin and is usually as large or larger. The real moments on protactinium, and their order, may be quite different, or they may vanish.", "Protactinium has no stable isotope, so this crystal is radioactive.", "r²SCAN+rVV10 can give a metal moments that are too large, or that the real one lacks, and can choose the wrong order."], "caution": "Some of these results are doubtful; see the notes after them.", "structure": {"cell": {"a": 5.604, "c": 25.772}, "sites": [["Cs", "2a", 0, 0, 0], ["Cs", "4e", 0, 0, 0.1961], ["Pa", "4e", 0, 0, 0.393], ["Se", "2b", 0, 0, 0.5], ["Se", "8g", 0, 0.5, 0.1103], ["F", "4e", 0, 0, 0.3096]], "relaxed_in": "r²SCAN+rVV10", "before_relaxation": {"source": "a calculated one from the Alexandria database", "space_group": "I4/mmm", "cell": {"a": 5.664, "c": 26.102}, "sites": [["Cs", "2a", 0, 0, 0], ["Cs", "4e", 0, 0, 0.1944], ["Pa", "4e", 0, 0, 0.3934], ["Se", "2b", 0, 0, 0.5], ["Se", "8g", 0, 0.5, 0.1095], ["F", "4e", 0, 0, 0.3104]]}}, "values": {"formation_energy_eV_per_atom": -2.123, "energy_above_hull_meV_per_atom": 34, "cohesive_energy_eV_per_atom": 4.74, "band_gap_eV": 0.0, "states_at_fermi_level_per_eV_per_atom": 0.93, "unenhanced_sommerfeld_coefficient_mJ_per_K2_per_mol_of_atoms": 2.19, "density_g_per_cm3": 5.31, "volume_Å3_per_atom": 33.72, "magnetic_order": "antiferromagnetic", "kind_of_order_is_decided_in_this_method": false, "net_moment_μB_per_formula_unit": 0.0, "formation_energy_with_spin_orbit_eV_per_atom": -2.132, "band_gap_with_spin_orbit_eV": 0.0, "states_at_fermi_level_with_spin_orbit_per_eV_per_atom": 0.93, "dimensions_of_bonding": 3, "is_polar": false, "nearest_neighbours_Å": {"Pa–F": 2.15, "Pa–Se": 2.76, "Cs–F": 2.93, "Cs–Se": 3.57}, "neighbours": {"Cs1": "12 Se (4 at 3.96 and 8 at 3.99 Å) [CsSe₁₂ cuboctahedron]", "Cs2": "1 F at 2.93 Å and 4 Se at 3.57 Å", "Pa": "1 F at 2.15 Å and 5 Se (1 at 2.76 and 4 at 2.80 Å) [PaFSe₅ octahedron]", "Se1": "2 Pa at 2.76 Å (180° apart) and 4 Cs at 3.96 Å", "Se2": "2 Pa at 2.80 Å (176° apart) and 4 Cs (2 at 3.57 and 2 at 3.99 Å)", "F": "1 Pa at 2.15 Å and 1 Cs at 2.93 Å"}, "lowest_mixture_of_other_formulas": [{"formula": "CsPaSe3", "space_group": "Pm-3m", "share_of_atoms": 0.333, "formation_energy_eV_per_atom": -1.641, "structure_is_from": "OQMD"}, {"formula": "Cs2PaSe3", "space_group": "C2/m", "share_of_atoms": 0.3, "formation_energy_eV_per_atom": -1.623, "structure_is_by_analogy": true}, {"formula": "CsPaF5", "space_group": "P2_1/c", "share_of_atoms": 0.233, "formation_energy_eV_per_atom": -3.93, "structure_is_by_analogy": true}, {"formula": "Cs3PaSe4", "space_group": "Cmmm", "share_of_atoms": 0.133, "formation_energy_eV_per_atom": -1.547, "structure_is_from": "Alexandria"}], "energy_above_that_mixture_meV_per_atom": 34}, "notes_on_the_results": {"notes": ["The states at the Fermi level are averaged over about 0.1 eV. Its bands overlap so little that this average may be what gives it most of them, so they and the Sommerfeld coefficient are only rough.", "Through its 5 Se and 1 F, Pa shares corners with 5 Pa (Pa–Se–Pa 176 to 180°). That count leaves out Cs.", "The magnetic order is undecided, since the lowest states are too close to rank with confidence.", "Any gap is under 0.05 eV, as the valence and conduction bands touch or nearly do. r²SCAN puts the filled 5f levels of protactinium too high and the empty ones too low, which can close a gap."]}, "run_times": {"relaxation_and_ground_state": ["The learned potential PET-MAD, first guess at the structure, which DFT may not use (12 atoms): 14 s on 4 vCPUs (AMD EPYC).", "r²SCAN+rVV10 single point, 3 runs (12 atoms, spin-polarised): from 67 s (25 k-points) to 2.2 min (49 k-points, light settings) on 4 vCPUs, summing to 5.2 min.", "r²SCAN+rVV10 single point, 10 runs (spin-polarised): from 25 s (12 atoms, 100 k-points, light settings) to 3.4 min (24 atoms, 128 k-points) on 16 vCPUs, summing to 13 min.", "r²SCAN+rVV10 relaxation (12 atoms, 100 k-points, spin-polarised, 5 steps): 2.1 min on 16 vCPUs (AMD EPYC).", "r²SCAN+rVV10 single point, 2 runs (12 atoms, light settings): 20 s (100 k-points) and 38 s (49 k-points, spin-polarised) on 4 vCPUs (Intel Xeon).", "r²SCAN+rVV10 single point, 5 runs (spin-polarised, light settings): from 19 s (12 atoms, 100 k-points) to 4.2 min (48 atoms, 72 k-points) on 16 vCPUs (Intel Xeon), summing to 7.3 min.", "r²SCAN+rVV10 single point with band energies (24 atoms, 128 k-points, bands at 77 k-points, spin-polarised): 5.6 min on 16 vCPUs (Intel Xeon).", "r²SCAN+rVV10 single point with density of states (24 atoms, 24 k-points, 192-point k-mesh for the density of states, spin-polarised): 98 s on 16 vCPUs (Intel Xeon).", "r²SCAN+rVV10+SOC single point with density of states (24 atoms, 24 k-points, 192-point k-mesh for the density of states): 4.5 min on 16 vCPUs (Intel Xeon).", "Together these used 9.5 vCPU-hours."]}}